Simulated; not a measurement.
{"film": "amorphous InGaZnO₄ of low density (5.53 g/cm³)", "defect": "one H in an oxygen vacancy", "method": "Plane-wave PAW DFT in VASP 6.6.1, with the potentials In_d, Ga_d_GW, Zn, O and H, at 450 eV, in a periodic amorphous cell of about 72 metal atoms, made self-consistent at the one k-point (¼, ¼, ¼). Each run begins with a rough one in PBEsol, which in a charged cell gives a BRMIX warning, as it starts from neutral atoms. Every run is a single point at a structure that r²SCAN relaxed in our DFT code, in a cell that a learned potential had quenched. A defect's structure is a minimum from a search about one site. It needn't be the lowest there, nor its charge the stable one. The cell has one defect for about 100 O, and a uniform background cancels any charge. Its O are matched to the perfect film's by the least movement, which also names any vacant site, and a distance from the defect is from the nearest of that site and its H. r²SCAN and LAK are meta-GGAs, and HSE06 is a screened hybrid. A shift is a core electron's binding energy, as XPS sees it, less its element's mean in the perfect cell. An initial-state shift has no hole, and is that of the depth of r²SCAN's 1s level, for the metals too. A shift with the hole comes from the cost in total energy of taking an electron from one atom's O 1s, In 3d, Ga 2p or Zn 2p shell and out of the cell, while the valence electrons relax, without spin, and the atoms and the other core electrons are held. That cost less the 1s level's depth is set against its mean over eight O, or two atoms of that metal, drawn at random from the perfect cell, and the difference is added to the initial-state shift. A defect's cell is aligned with the perfect one on the levels of the half of the atoms that lie furthest from the defect. The atoms described are any hydroxyl's O, the nearest metal to any H on metal and, where electrons are trapped, the nearby metal or pair of metals whose spheres gain most s electrons in r²SCAN. Beside an H, those must also match the metals that hold the electrons in our DFT code. If that leaves no O or no metal, the most changed one is added, which is that within 4 Å whose 1s level the defect moves most, up or down. In, Ga and Zn count as bonded to O within 2.65, 2.35 and 2.5 Å, and to H within 2.45, 2.2 and 2.25, and H to O within 1.3.", "film's_making": "The film is modelled by 8 cubic, periodic and stoichiometric cells of 168 atoms, with no surface and no hydrogen of their own. A learned potential cooled each from a melt, at 10 K/ps from 1,900 to 700 K, in a swollen box that it then released, which left it less dense, with wider voids. r²SCAN relaxed the cells to zero pressure, though a cube keeps a shear stress of about 1 GPa, and aged them: it put a vacancy (neutral, and +2) or a proton at each O, or a hydride beside each metal atom, relaxed, undid that and relaxed again, and kept any form that was over 0.04 eV lower with no O–O or metal–metal bond. A wider search can still find lower ones. A sputtered or ALD film isn't made so, and its structure may differ.", "known_errors": "An initial-state shift can have the wrong sign beside a defect: in our first 450 or so defects, r²SCAN's hole added 0.4 to 1.0 eV at a hydroxyl, and took 0.3 to 1.0 eV from a metal with trapped electrons, 0.2 ± 0.1 from a hydride's metal and 0.1 ± 0.2 from an O beside a vacancy. Beside a charged defect that was alone, with no free carriers, the shifts would be roughly 0.2 eV higher for each positive charge and lower for each negative one, which can be 100% of them, and that isn't added. The few drawn atoms leave the zero of the shifts with a hole unsure by about 0.04 eV, or 8% of a shift of 0.5 eV. In five defects' cells, a cutoff of 600 eV or four k-points moved r²SCAN's shifts by at most 0.01 eV, or 2% of their mean size. Between gases, such shifts were within about 5% of those of PySCF with all electrons, though each metal had only two or three gases. No larger cell was tried, and no second code has repeated a film.", "lab_check": "Against hydroxyls' measured O 1s shifts in eight crystalline hydroxides and oxyhydroxides, r²SCAN's were 14% (0.16 eV) off on average, mostly too small, which passes our bar of 25%. LAK's and HSE06's were 12% off. In amorphous InGaZnO₄, ZnGa₂O₄ and ZnAl₂O₄, seven separations of O 1s from a metal's line, less the same in that metal's own oxide, were 92% (0.23 eV) off in r²SCAN, which misses that bar, though the sources themselves scatter by 0.1 to 0.3 eV. The shifts of metal–metal bonds in GaSe and InSe had the right sign and were 33% too small, but are too few for a test. No shift at a vacancy or a hydride was checked.", "series": "XPS shifts: single H atoms in oxygen vacancies in amorphous InGaZnO₄ of low density (5.53 g/cm³)", "cell": {"name": "cell 4, site 130", "atoms_with_no_defect": "In24 Ga24 Zn24 O96", "side_Å": 13.16, "film's_density_g/cm³": 5.53}, "charge": "+1", "hydrogen_is": "H on metal", "metals_about_the_vacant_site_in_the_perfect_film": "In2GaZn", "atoms_within_4_Å_of_the_defect_or_described_below,_by_their_numbers_in_this_cell,_xyz_in_Å": "the vacant site: 0.12 0.12 0.38; H 167: 0.00 0.00 0.00; Ga 30: -0.61 1.53 -0.28; Zn 70: 0.65 -1.44 -0.80; O 142: -1.01 2.11 1.41; In 19: 2.39 1.29 0.02; O 117: 2.35 -0.49 -1.16; O 73: -0.45 -1.44 2.50; O 122: 0.89 2.46 -0.87; O 150: -1.84 1.28 -1.61; In 4: -1.73 0.40 2.58; O 152: 1.94 1.64 2.05; O 136: 1.58 -2.59 0.55; O 133: -0.41 -2.33 -2.06; Ga 39: 1.22 -2.07 2.38; O 79: -3.14 0.23 0.95; Zn 55: 0.45 2.53 2.87; O 106: -0.33 1.08 4.00; O 99: -0.20 -0.15 -3.78; Ga 29: -1.42 1.16 -3.40; O 82: 3.94 0.17 1.14", "atoms": [{"line": "O 1s of atom 117", "is": "the most changed O within 4 Å", "neighbours_(and_how_many_O_each_metal_has)": "Zn at 1.98 Å (3 O), Zn at 2.04 Å (4 O), In at 2.13 Å (6 O), In at 2.14 Å (5 O)", "from_the_defect_Å": 2.67, "in_the_perfect_film": "Zn at 1.99 Å (4 O), Zn at 2.02 Å (4 O), In at 2.09 Å (6 O), In at 2.16 Å (6 O)", "moved_from_there_Å": 0.07, "initial-state_shift_in_r²SCAN_eV": 0.39, "of_which_the_change_from_the_perfect_film_eV": 0.38, "shift_with_the_hole_eV": {"r²SCAN": 0.23, "LAK": 0.22, "HSE06": 0.23}}, {"line": "Ga 2p of atom 30", "is": "the nearest metal to an H on metal", "neighbours": "O at 1.83, 1.83 and 1.86 Å; H at 1.67 Å; nearest metal In at 3.02 Å", "from_the_defect_Å": 1.67, "in_the_perfect_film": "O at 1.83, 1.84, 1.85 and 1.86 Å; nearest metal In at 2.90 Å", "moved_from_there_Å": 0.19, "initial-state_shift_in_r²SCAN_eV": 0.78, "of_which_the_change_from_the_perfect_film_eV": 0.51, "shift_with_the_hole_eV": {"r²SCAN": 0.62, "LAK": 0.61, "HSE06": 0.66}}], "other_atoms_within_4_Å": {"columns": "the atom (and its neighbours), its distance from the defect in Å, its initial-state shift in r²SCAN, and the change in that from the perfect film, in eV", "rows": ["Zn 70 (3 O and 1 H, was 4 O) 1.77 0.80 0.77", "O 142 (InGaZn2) 2.51 0.35 0.28", "In 19 (5 O, was 6 O) 2.58 0.50 0.32", "O 73 (InGaZn) 2.69 -0.08 0.07", "O 122 (InGa2) 2.76 0.77 0.28", "O 150 (InGa2) 2.76 0.76 -0.09", "In 4 (6 O) 2.89 0.03 -0.15", "O 152 (InGaZn) 2.90 0.10 0.35", "O 136 (InGaZn2) 3.08 0.65 0.11", "O 133 (InGaZn) 3.14 0.30 0.05", "Ga 39 (4 O) 3.16 0.44 0.11", "O 79 (In4) 3.28 -0.06 0.01", "Zn 55 (4 O) 3.49 0.03 0.05", "O 106 (InGaZn) 3.77 -0.18 0.00", "O 99 (InGa2) 3.79 -0.22 -0.12", "Ga 29 (4 O) 3.86 0.03 -0.12", "O 82 (In2Ga2) 3.89 0.21 0.14"]}, "initial-state_shifts_in_r²SCAN_of_the_cell's_95_O": {"mean_change_from_the_perfect_film_of_the_12_within_4_Å_eV": 0.12, "greatest_eV": {"here": 0.96, "at_the_same_sites_in_the_perfect_film": 0.95}, "number_over_+0.8_eV": {"here": 2, "at_the_same_sites_in_the_perfect_film": 4}}, "rough_addition_to_the_shifts_beside_the_defect_if_it_were_alone,_with_no_background_or_free_carriers,_as_a_point_charge_in_the_film's_calculated_static_permittivity_eV": 0.23, "mean_seconds_for_one_hole_on_16_vCPUs,_with_the_last_two_starting_from_r²SCAN's_orbitals": {"the start in PBEsol": 312, "r²SCAN": 462, "LAK": 556, "HSE06": 2845}, "run_times": ["r²SCAN ground state, with core levels and field gradients, in VASP, 2 runs (168 atoms): 605 to 1,012 s each on 16 vCPUs (AMD EPYC).", "single points with a core hole in r²SCAN, then LAK, then HSE06, in VASP, 2 runs (168 atoms): 3,746 to 4,608 s each on 16 vCPUs (AMD EPYC, Intel Xeon).", "LAK ground state, with core levels and field gradients, in VASP (168 atoms): 1,233 s on 16 vCPUs (Intel Xeon).", "HSE06 ground state, with core levels and field gradients, in VASP (168 atoms): 3,103 s on 16 vCPUs (AMD EPYC)."]}